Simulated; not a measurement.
{"formula": "RbBe4P3", "space_group": "P4/mmm", "property": "spin–orbit splittings at the band edges", "method": {"name": "r²SCAN with spin–orbit coupling", "program": "dft", "known_error": "In our tests on 11 semiconductors with no atom heavier than tellurium, r²SCAN's split-off energies were typically 5% under the measured ones (in Carrier and Wei, arXiv:cond-mat/0403409), while its gaps are usually too narrow, and its spin splittings have had only one test against measurement (Sakano et al., arXiv:1205.3005)."}, "notes": ["The bands, and so the gap, were made self-consistent with spin–orbit coupling, with no atom moved.", "The crystal has an inversion, which with time reversal keeps every level twofold, so no band's spins are split.", "The remaining notes are on the crystal's structure and ground state.", "The gap in r²SCAN is typically 20 to 30% too narrow, by our tests."], "values": {"r²SCAN_gap_without_the_coupling_eV": 1.1, "r²SCAN_gap_with_the_coupling_eV": 1.08, "valence_top_at": "Γ", "conduction_bottom_at": "M", "valence_spin_splitting_meV": 0, "valence_spin_splitting_coefficient_α_eV_Å": 0, "conduction_spin_splitting_meV": 0, "conduction_spin_splitting_coefficient_α_eV_Å": 0}, "structure": {"cell": {"a": 3.652, "c": 9.781}, "sites": [["Rb", "1a", 0, 0, 0], ["Be", "4i", 0, 0.5, 0.3564], ["P", "1b", 0, 0, 0.5], ["P", "2h", 0.5, 0.5, 0.239]], "relaxed_in": "r²SCAN", "starting_structure": "a calculated one, made by putting other elements into a structure from the Materials Project or the Crystallography Open Database and relaxing it with the learned potential PET-OMat"}, "ground_state": {"method": "r²SCAN", "program": "dft", "energy_above_hull_meV_per_atom": 0, "magnetic_order": "none"}, "notes_on_the_results": {"notes": ["Without the coupling, neither edge is a threefold level that lies clear of the other bands, so no split-off energy is given."]}, "run_times": {"this_property": ["r²SCAN+SOC single point with band energies (8 atoms, 100 k-points, with a search for the band edges over many further k-points): 9 s on 16 vCPUs (Intel Xeon)."]}}